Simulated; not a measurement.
{"formula": "Fe2Ni9Ir", "space_group": "P4/mmm", "property": "magnetic ground state among collinear orders", "method": {"name": "r²SCAN", "program": "dft", "known_error": "On metals of V to Ni other than oxides and halides in our tests, it told rightly whether a magnet has a net moment or is an antiferromagnet in 82 of 96, made strong magnets' net moments 14% too large on average, and gave moments to 13 of 22 that have no magnetic order. Its competing phases and elements may have used any of our builds. Put on one zero, their energies agreed within 0.13 meV per atom in nine of ten, but about one magnetic run in fifty ended in another state."}, "notes": ["The moments are spins alone, and a site's is that within a sphere whose radius is about 0.4 of its atom's shortest bond.", "A label such as Ni1 counts that element's sites, in the structure's order.", "The values with spin–orbit coupling rest on a further run, with no atom moved and the spins started along c. All the others leave it out.", "Moments that are too large can reverse the polarisation's sign, as they do in iron.", "r²SCAN puts the magnetic metals Cr, Fe and Co too low in energy beside many of their compounds, so one that has been made can seem unstable, most of all where that element is among its competing phases.", "In our tests r²SCAN made most magnetic metals' net moments too large, a few by over half. A weak moment can be several times too large, and even a large one may not be real.", "The magnetic orders were compared without spin–orbit coupling, which is strong on Ir, and can change which is lowest."], "caution": "Some of these results are doubtful; see the notes after them.", "structure": {"cell": {"a": 3.542, "c": 10.651}, "sites": [["Fe", "2g", 0, 0, 0.337], ["Ni", "1c", 0.5, 0.5, 0], ["Ni", "2e", 0, 0.5, 0.5], ["Ni", "2h", 0.5, 0.5, 0.3357], ["Ni", "4i", 0, 0.5, 0.1725], ["Ir", "1a", 0, 0, 0]], "relaxed_in": "r²SCAN", "starting_structure": "a calculated one from the Alexandria database"}, "values": {"magnetic_order": "ferromagnetic", "kind_of_order_is_decided_in_this_method": true, "net_moment_μB_per_formula_unit": 14.09, "magnetisation_T": 1.23, "site_moments_μB": {"Fe": 3.19, "Ni1": 0.84, "Ni2": 0.82, "Ni3": 0.85, "Ni4": 0.87, "Ir": 0.82}, "spin_polarisation_at_fermi_level_percent": -62, "with_spin_orbit": {"sizes_of_spin_moments_μB": {"Fe": 3.18, "Ni": 0.82, "Ir": 0.75}, "net_spin_moment_μB_per_formula_unit": 13.73}, "without_it_on_the_same_k_points": {"sizes_of_spin_moments_μB": {"Fe": 3.18, "Ni": 0.83, "Ir": 0.79}, "net_spin_moment_μB_per_formula_unit": 13.87}, "list_of_orders": [{"order": "parallel spins", "energy_meV_per_magnetic_atom": 0}, {"order": "spins opposed in none of the Fe–Fe pairs at 3.47 Å, none at 3.54 Å and all at 7.18 Å", "energy_meV_per_magnetic_atom": 25}, {"order": "spins opposed in all of the Fe–Fe pairs at 3.47 Å, none at 3.54 Å and none at 7.18 Å", "energy_meV_per_magnetic_atom": 42}, {"order": "spins opposed in none of the Fe–Fe pairs at 3.47 Å, 1/4 at 3.54 Å and none at 7.18 Å", "energy_meV_per_magnetic_atom": 58}]}, "ground_state": {"method": "r²SCAN", "program": "dft", "energy_above_hull_meV_per_atom": 26}, "notes_on_the_results": {"notes": ["By their coarse meshes of k-points, the list's energies can be several meV off.", "The polarisation is averaged over about 0.1 eV, and is negative since it favours the minority spin.", "This is the lowest state found from 15 collinear starts. The list's distances and energies, per Fe or Ni atom, are from rougher runs with fewer k-points, on the structure relaxed from parallel spins. With the two compared states relaxed and with the full k-points, the best other state lies 24 meV per Fe or Ni atom higher. The list leaves out further states, from +69 up."]}}